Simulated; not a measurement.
{"formula": "CaBi2F8", "space_group": "I4/mmm", "property": "refractive index and optical absorption", "method": {"name": "r²SCAN with spin–orbit coupling, by independent particles, with the shift that would give HSE06's gap without the coupling, and without excitons, local fields or phonons", "program": "dft", "known_error": "In our tests it missed 15 measured gaps of compounds of Tl, Pb or Bi by 0.4 eV on average, mostly too low, and eight refractive indices were 4% too high."}, "notes": ["Each transition is smeared by 0.1 eV, which limits how well an onset is placed.", "The remaining notes are on the crystal's structure and ground state.", "Without spin–orbit coupling, the gap in r²SCAN of a compound of Pb, Bi or Po can be far wider than the real one, as it is in PbTe and Bi₂Te₃.", "With spin–orbit coupling a gap in r²SCAN is usually too narrow, so it needn't be nearer the real one than the gap without."], "values": {"refractive_index_at_long_wavelengths": 1.7, "electronic_permittivity": 2.9, "refractive_index_at_589_nm": 1.73, "refractive_index_at_589_nm_by_polarisation": {"across c": 1.74, "along c": 1.71}, "birefringence_at_long_wavelengths": 0.033, "birefringence_at_589_nm": 0.036, "abbe_number": 33, "onset_of_direct_absorption_at_1_per_μm_eV": 5.63, "onset_above_band_gap_eV": 1.09, "onset_of_direct_absorption_at_10_per_μm_eV": 5.79, "direct_absorption_at_589_nm_per_μm": 0, "efficiency_of_an_ideal_solar_cell_0.5_μm_thick_by_direct_absorption_percent": 0.0}, "structure": {"cell": {"a": 5.586, "c": 11.094}, "sites": [["Ca", "2a", 0, 0, 0], ["Bi", "4d", 0, 0.5, 0.25], ["F", "16m", 0.2358, 0.2358, 0.1317]], "relaxed_in": "r²SCAN", "starting_structure": "a calculated one, made by putting other elements into a structure from the Materials Project or the Crystallography Open Database and relaxing it with the learned potential PET-OMat"}, "ground_state": {"method": "r²SCAN", "program": "dft", "energy_above_hull_meV_per_atom": 72, "magnetic_order": "none"}, "notes_on_the_results": {"notes": ["Every transition is moved up by 0.84 eV, which without the coupling would make the least direct gap 5.37 eV, as in HSE06. The coupling narrows r²SCAN's least direct gap by 0.58 eV, to 3.94 eV, which the shift makes 4.79 eV. It narrows r²SCAN's band gap by 0.58 eV, and the same change turns the 5.13 eV in HSE06 into 4.55 eV.", "Direct absorption that is under 1 per μm, but can still matter in a thick piece, begins at the least direct gap of 4.79 eV.", "Some polarisation reaches 1 per μm at 5.53 eV, and at 5.68 eV all of them do, a spread of 0.15 eV. By axis, it is first reached at 5.53 eV across c and 5.68 eV along c.", "Up to 12 eV, the mean ε₂, smoothed by 0.1 eV, has peaks of 6.8 at 6.0 eV, 6.1 at 8.1 eV, 3.0 at 9.5 eV and 2.1 at 10.8 eV.", "Without the coupling, by the same functional and shift, absorption would reach 1 per μm at 6.31 eV, which is 1.18 eV above its band gap of 5.13 eV; the spread between polarisations would be 0.25 eV; the index at 589 nm would be 1.69; the Abbe number would be 42.0; a film's efficiency would be 0.0%."]}, "run_times": {"this_property": ["r²SCAN single point (11 atoms, 75 k-points): 6 s on 4 vCPUs (AMD EPYC).", "HSE06 single point with band energies (11 atoms, 32 k-points, bands at 2 k-points): 11 s on 16 vCPUs (AMD EPYC).", "r²SCAN+SOC single point with band energies (11 atoms, 75 k-points, with a search for the band edges over many further k-points): 11 s on 16 vCPUs (AMD EPYC).", "r²SCAN+SOC single point with independent-particle optics (11 atoms, 75 k-points, 9,375-point k-mesh for the optics, 180 bands): 7.5 min on 16 vCPUs (AMD EPYC).", "r²SCAN single point with independent-particle optics (11 atoms, 75 k-points, 9,375-point k-mesh for the optics, 90 bands): 55 s on 16 vCPUs (AMD EPYC).", "r²SCAN single point with independent-particle optics (11 atoms, 5×5×5 k-mesh, 90 bands, k·p interpolation between the k-points): 35 s on 4 vCPUs (AMD EPYC).", "Together these used 2.4 vCPU-hours."]}}